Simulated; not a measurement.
{"formula": "MgMnCo2C", "space_group": "P4/mmm", "property": "electric field gradients and quadrupole couplings", "method": {"name": "r²SCAN", "program": "dft", "known_error": "In our tests on 74 crystals, none a known magnet or with a U, 83 quadrupole couplings lay typically 10% from the measured ones, but small ones can be far off, and in four salts with nearly degenerate d orbitals Fe's Mössbauer splittings were mostly 1.6 to 3 times too large."}, "notes": ["The gradients are for atoms at rest. Vzz is the tensor's principal value of largest size. A coupling is the size of eQVzz/h, for the isotope's tabulated quadrupole moment Q (Stone, IAEA, INDC(NDS)-0833, 2021).", "The gradients are those of the magnetic state, whose order, uneven filling of the orbitals or slight distortion can give a site a gradient or an asymmetry that the structure's symmetry forbids. Where it makes a site's atoms differ, the largest is given. An NQR line leaves out the hyperfine field of that order, which would split it.", "The remaining notes are on the crystal's structure and ground state.", "r²SCAN puts the magnetic metals Cr, Fe and Co too low in energy beside many of their compounds, so one that has been made can seem unstable, most of all where that element is among its competing phases.", "r²SCAN can give a metal moments that are too large, or that the real one lacks, and can choose the wrong order."], "caution": "Some of these results are doubtful; see the notes after them.", "values": {"sites": {"Mg": {"Vzz_1e21_V_per_m2": 0.23, "asymmetry": 0.11, "isotope": "25Mg", "quadrupole_coupling_size_MHz": 1.13, "highest_NQR_line_MHz": 0.338}, "Mn": {"Vzz_1e21_V_per_m2": -13.4, "asymmetry": 0.01, "isotope": "55Mn", "quadrupole_coupling_size_MHz": 107, "highest_NQR_line_MHz": 32.2}, "Co": {"Vzz_1e21_V_per_m2": -3.61, "asymmetry": 0.16, "Vzz_axis": "at 28° to its shortest bond (to C)", "isotope": "59Co", "quadrupole_coupling_size_MHz": 36.7, "highest_NQR_line_MHz": 7.83}, "C": {"Vzz_1e21_V_per_m2": -0.64, "asymmetry": 0.41}}}, "structure": {"cell": {"a": 3.861, "c": 3.918}, "sites": [["Mg", "1a", 0, 0, 0], ["Mn", "1c", 0.5, 0.5, 0], ["Co", "2e", 0, 0.5, 0.5], ["C", "1d", 0.5, 0.5, 0.5]], "relaxed_in": "r²SCAN", "starting_structure": "a calculated one from the Alexandria database"}, "ground_state": {"method": "r²SCAN", "program": "dft", "energy_above_hull_meV_per_atom": 115, "magnetic_order": "antiferromagnetic"}, "notes_on_the_results": {"notes": ["By Löwdin's projections, Co's d orbitals hold 7.83 electrons, and dxy + dx²−y² − (dxz + dyz)/2 − dz² is +0.17, with z along the axis of Vzz. These counts move charge from anions to cations, so they compare only between sites with like neighbours, and to about 0.03 electron. A positive imbalance makes Vzz more positive, but uneven p orbitals, which aren't counted, often outweigh it.", "At Mg, Mn and C, a coarser mesh of k-points may change the gradient by up to a quarter, or by 0.04 × 10²¹ V/m² where it is small.", "The remaining notes are on the crystal's structure and ground state.", "In its magnetic order, a distortion strains the crystal by up to 1.6%, which is averaged out in the structure that is given."]}, "run_times": {"this_property": ["r²SCAN single point with electric field gradients, 2 runs (10 atoms, spin-polarised): 52 s (1,536 k-points) and 1.7 min (15×15×15 k-mesh) on 16 vCPUs (AMD EPYC).", "r²SCAN single point (10 atoms, 9×9×9 k-mesh, spin-polarised): 42 s on 16 vCPUs (AMD EPYC).", "Together these used 53 vCPU-minutes."]}}